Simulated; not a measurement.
{"formula": "Li3Rh2Zn", "space_group": "Fddd", "property": "electric field gradients and quadrupole couplings", "method": {"name": "r²SCAN", "program": "dft", "known_error": "In our tests on 74 crystals, 83 quadrupole couplings of various elements lay typically 10% from the measured ones, and within 25% four times in five, though small ones can be far off."}, "notes": ["The gradients are for atoms at rest. Vzz is the tensor's principal value of largest size. A coupling is the size of eQVzz/h, for the isotope's tabulated quadrupole moment Q (Stone, IAEA, INDC(NDS)-0833, 2021). A site's number counts its element's sites in the structure's order."], "caution": "Some of these results are doubtful; see the notes after them.", "values": {"sites": {"Li1": {"Vzz_1e21_V_per_m2": -0.06, "asymmetry": 0.94, "isotope": "7Li", "quadrupole_coupling_size_MHz": 0.057, "highest_NQR_line_MHz": 0.033}, "Li2": {"Vzz_1e21_V_per_m2": -0.15, "asymmetry": 0.97, "isotope": "7Li", "quadrupole_coupling_size_MHz": 0.143, "highest_NQR_line_MHz": 0.082}, "Rh": {"Vzz_1e21_V_per_m2": 4.45, "asymmetry": 0.67}, "Zn": {"Vzz_1e21_V_per_m2": -5.05, "asymmetry": 0.45, "Vzz_axis": "along c (towards a neighbouring Rh)", "isotope": "67Zn", "quadrupole_coupling_size_MHz": 14.9, "highest_NQR_line_MHz": 4.31}}}, "structure": {"origin_choice": 2, "cell": {"a": 5.565, "b": 7.049, "c": 16.305}, "sites": [["Li", "8a", 0.125, 0.125, 0.125], ["Li", "16g", 0.125, 0.125, 0.2946], ["Rh", "16g", 0.125, 0.125, 0.4647], ["Zn", "8b", 0.125, 0.125, 0.625]], "relaxed_in": "r²SCAN", "starting_structure": "a calculated one from the Alexandria database"}, "ground_state": {"method": "r²SCAN", "program": "dft", "energy_above_hull_meV_per_atom": 27, "magnetic_order": "none"}, "notes_on_the_results": {"notes": ["At Li1, Li2 and Rh, a coarser mesh of k-points may change the gradient by up to a quarter, or by 0.04 × 10²¹ V/m² where it is small.", "Where the asymmetry is near 1, Vzz's sign and axis say little."]}, "run_times": {"this_property": ["r²SCAN single point with electric field gradients (12 atoms, 1,176 k-points): 14 s on 16 vCPUs (Intel Xeon).", "r²SCAN single point with electric field gradients (12 atoms, 504 k-points): 32 s on 4 vCPUs (Intel Xeon).", "Together these used 5.9 vCPU-minutes."]}}